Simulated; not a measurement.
{"formula": "Ba2PdPt3Ga4", "space_group": "P-4m2", "property": "orbital make-up of the electronic states", "method": {"name": "r²SCAN, with Löwdin's projections of the states", "program": "our DFT code", "known_error": "In our tests on 61 crystals, our DFT code and VASP agreed within 0.05 eV on a centre and 1 point on a share nine times in ten, but another choice of orbitals often changes a share by 10 to 60% of itself, and typically moves a centre by 0.1 eV, or by 0.3 for an early metal's d and 0.7 for a metal's p."}, "notes": ["Our DFT code projects the states on free atoms' orbitals, made orthogonal by Löwdin's method, and our own script averages over energy, so counts and shares are approximate.", "A shell's centre is the mean energy of the middle 80% of its filled states, over all its element's atoms, and its marks are the means around their 10% and 90% points. Its count includes its share of the bonds, so a formally empty shell has one too.", "Energies are from the Fermi level, and states are counted down to −12 eV, or −17 for Ba 5p, Ga 4s and Ga 4p. A shell may have gaps between its marks, so its centre is a mean and needn't be a level. Weight in a distant band can pull a mark far out, and the centre too.", "Densities of states are of both spins, and are converged to about 5%, except beside narrow peaks and in dips. Those at the Fermi level are averaged over about 0.1 eV, so beside a steep edge they take in its tail.", "The rest of the states lies in shells that aren't named, such as most elements' outer s, or in no orbital, as between the atoms. Most metals' empty p shells aren't projected on, so their neighbours' counts and shares take in part of that weight.", "The empty d shell of Ba is projected on for the shares, and not for the counts.", "The d shell of Ba is wide enough to take in part of the neighbours' states, so its weight at the Fermi level can be too high.", "These states are calculated without spin–orbit coupling, which would split Ba 5p and Pt 5d."], "structure": {"cell": {"a": 4.515, "c": 10.317}, "sites": [["Ba", "2g", 0, 0.5, 0.2465], ["Pd", "1a", 0, 0, 0], ["Pt", "1b", 0.5, 0.5, 0], ["Pt", "2g", 0, 0.5, 0.6245], ["Ga", "1c", 0.5, 0.5, 0.5], ["Ga", "1d", 0, 0, 0.5], ["Ga", "2g", 0, 0.5, 0.8824]], "relaxed_in": "r²SCAN", "starting_structure": "a calculated one from the Alexandria database"}, "values": {"filled_shells": {"Ba 5p": {"electrons_per_atom": 5.9, "centre_eV": -13.31, "lower_mark_eV": -13.5, "upper_mark_eV": -11.8}, "Pd 4d": {"electrons_per_atom": 9.4, "centre_eV": -3.24, "lower_mark_eV": -4.7, "upper_mark_eV": -2.2}, "Pt 5d": {"electrons_per_atom": 9.1, "centre_eV": -3.33, "lower_mark_eV": -4.7, "upper_mark_eV": -2.1}, "Ga 4s": {"electrons_per_atom": 1.4, "centre_eV": -6.37, "lower_mark_eV": -8.4, "upper_mark_eV": -1.3}, "Ga 4p": {"electrons_per_atom": 2.2, "centre_eV": -3.17, "lower_mark_eV": -7.6, "upper_mark_eV": -0.3}}, "states_at_the_fermi_level_per_eV_per_atom": 0.52, "mean_states_per_eV_per_atom_in_ranges_from_the_fermi_level": {"−1.5 to 0 eV": 0.38, "−0.3 to 0 eV": 0.53, "0 to 0.3 eV": 0.53, "0 to 1.5 eV": 0.49}, "shares_at_the_fermi_level_percent": {"Ga 4p": 43, "Ba 5d": 18, "Pt 5d": 18, "Ga 4s": 6, "Pd 4d": 5, "the rest": 10}, "states_at_the_fermi_level_per_eV_per_atom_of_its_element": {"Ba 5d": 0.48, "Pd 4d": 0.25, "Pt 5d": 0.31, "Ga 4s": 0.079, "Ga 4p": 0.56}}, "ground_state": {"method": "r²SCAN", "program": "our DFT code", "energy_above_hull_meV_per_atom": 26, "magnetic_order": "none"}, "notes_on_the_results": {"notes": ["Within 1.5 eV of the Fermi level the density of states, per eV and atom and averaged over about 0.1 eV, is highest (0.59) at +0.55 eV. Within 1.5 eV of the Fermi level it is lowest (0.24) at −1.35 eV."]}, "run_times": {"this_property": ["Our DFT code, r²SCAN single point with density of states, 2 runs (10 atoms, 256 k-points, 1,575-point k-mesh for the density of states): 32 to 39 s each on 16 vCPUs (AMD EPYC).", "Of these, the runs added for the analysis of the shells (methods run: r²SCAN) used 10 vCPU-minutes.", "Of these, the runs added for the analysis of the Fermi level (methods run: r²SCAN) used 8.5 vCPU-minutes.", "A calculation may also rest on runs that weren't added for it."]}}